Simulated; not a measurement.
{"formula": "Y2MoRu3", "space_group": "R-3m", "property": "orbital make-up of the electronic states", "method": {"name": "r²SCAN, with Löwdin's projections of the states", "program": "our DFT code", "known_error": "In our tests on 61 crystals, our DFT code and VASP agreed within 0.05 eV on a centre and 1 point on a share nine times in ten, but another choice of orbitals often changes a share by 10 to 60% of itself, and typically moves a centre by 0.1 eV, or by 0.3 for an early metal's d and 0.7 for a metal's p."}, "notes": ["Our DFT code projects the states on free atoms' orbitals, made orthogonal by Löwdin's method, and our own script averages over energy, so counts and shares are approximate.", "A shell's centre is the mean energy of the middle 80% of its filled states, over all its element's atoms, and its marks are the means around their 10% and 90% points. Its count includes its share of the bonds, so a formally empty shell has one too.", "Energies are from the Fermi level, and states are counted down to −12 eV, or −17 for Y 4d and Mo 4d. A shell may have gaps between its marks, so its centre is a mean and needn't be a level. Weight in a distant band can pull a mark far out, and the centre too.", "Densities of states are of both spins, and are converged to about 5%, except beside narrow peaks and in dips. Those at the Fermi level are averaged over about 0.1 eV, so beside a steep edge they take in its tail.", "The rest of the states lies in shells that aren't named, such as most elements' outer s, or in no orbital, as between the atoms. Most metals' empty p shells aren't projected on, so their neighbours' counts and shares take in part of that weight.", "The d shell of Y is wide enough to take in part of the neighbours' states, so its weight in the filled states and at the Fermi level can be too high."], "caution": "The crystal's structure or ground state is in some doubt; see the notes after the results.", "values": {"filled_shells": {"Y 4d": {"electrons_per_atom": 2.0, "centre_eV": -2.09, "lower_mark_eV": -3.9, "upper_mark_eV": -0.5}, "Mo 4d": {"electrons_per_atom": 5.1, "centre_eV": -2.68, "lower_mark_eV": -4.3, "upper_mark_eV": -0.8}, "Ru 4d": {"electrons_per_atom": 7.3, "centre_eV": -2.31, "lower_mark_eV": -4.0, "upper_mark_eV": -0.6}}, "states_at_the_fermi_level_per_eV_per_atom": 0.66, "mean_states_per_eV_per_atom_in_ranges_from_the_fermi_level": {"−1.5 to 0 eV": 1.12, "−0.3 to 0 eV": 0.75, "0 to 0.3 eV": 0.73, "0 to 1.5 eV": 0.69}, "shares_at_the_fermi_level_percent": {"Ru 4d": 59, "Y 4d": 17, "Mo 4d": 15, "the rest": 10}, "states_at_the_fermi_level_per_eV_per_atom_of_its_element": {"Y 4d": 0.33, "Mo 4d": 0.59, "Ru 4d": 0.78}}, "structure": {"cell": {"a": 5.607, "c": 12.022}, "sites": [["Y", "6c", 0, 0, 0.3718], ["Mo", "3a", 0, 0, 0], ["Ru", "9d", 0.5, 0, 0.5]], "relaxed_in": "r²SCAN", "starting_structure": "a calculated one from the Alexandria database"}, "ground_state": {"method": "r²SCAN", "program": "our DFT code", "energy_above_hull_meV_per_atom": 0, "magnetic_order": "ferromagnetic", "kind_of_order_is_decided_in_this_method": false}, "notes_on_the_results": {"notes": ["Within 1.5 eV of the Fermi level the density of states, per eV and atom and averaged over about 0.1 eV, is highest (1.46) at the lower end of that range. Within 1.5 eV of the Fermi level it is lowest (0.55) at +0.55 eV.", "The remaining notes are on the crystal's structure and ground state.", "The magnetic order is undecided, since the lowest states are too close to rank with confidence. DFT often gives a metal weak moments that the real one lacks, so this one's may not be real.", "The ground state leaves out spin–orbit coupling, which is strong on Ru, and can change or remove the moments, and with them the order and any gap."]}, "run_times": {"this_property": ["Our DFT code, r²SCAN single point with density of states (6 atoms, 8×8×8 k-mesh, 15×15×15 k-mesh for the density of states, spin-polarised): 33 s on 16 vCPUs (AMD EPYC)."]}}